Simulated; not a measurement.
{"formula": "PaHCl2", "space_group": "P6_3/mmc", "property": "relaxed structure and formation energy", "method": {"name": "r²SCAN+rVV10", "program": "dft", "known_error": "On compounds of Pa to Cm in our tests, with or without rVV10, it missed over 50 measured formation enthalpies by 0.07 to 0.08 eV per atom and 147 volumes by 2.2% on average. Its competing phases and elements may have used any of our builds. Put on one zero, their energies agreed within 0.13 meV per atom in nine of ten, but about one magnetic run in fifty ended in another state."}, "notes": ["A learned potential took the relaxation's first steps, and DFT finished it. No distortion of lower symmetry was looked for, except any that an order of spins or orbitals brings, so the crystal may be unstable against one.", "The values with spin–orbit coupling rest on a further run, with no atom moved and the spins started along c. All the others leave it out. With Pa to Cm we haven't tested the coupling's effect on the formation energy against measurement, and it can differ much between functionals and between programs.", "The hull is built from a list of measured and predicted phases of these elements, in the same method. Most of those were relaxed by a learned potential and then loosely by DFT, which in a few left the potential's cell as it was.", "In our tests the cohesive energies of Th to Cm missed by up to 1 eV per atom.", "The formation energy leaves out zero-point energy, which matters with so much hydrogen.", "The formation energy is relative to tetragonal Pa, H₂ molecules and Cl₂ molecules.", "Our list of phases has no other structure of this formula, so none was compared.", "Few compounds of Pa have been made, so a missing competing phase is likelier than usual.", "A partly filled 5f shell has several states in r²SCAN, and a calculation can end in one that is up to 0.1 eV per atom above the lowest, with another gap and another ranking of the magnetic orders. In our tests, r²SCAN's volumes for metals with moments on uranium, plutonium or americium ran from 6% too small to 15% too large.", "Protactinium has no stable isotope, so this crystal is radioactive.", "Without a U, r²SCAN+rVV10 can turn an insulating oxide or halide with moments into a metal.", "r²SCAN+rVV10 can give a metal moments that are too large, or that the real one lacks, and can choose the wrong order."], "caution": "Some of these results are doubtful; see the notes after them.", "values": {"formation_energy_eV_per_atom": -1.603, "energy_above_hull_meV_per_atom": 0, "cohesive_energy_eV_per_atom": 4.56, "band_gap_eV": 0.0, "states_at_fermi_level_per_eV_per_atom": 0.04, "unenhanced_sommerfeld_coefficient_mJ_per_K2_per_mol_of_atoms": 0.09, "density_g_per_cm3": 6.05, "volume_Å3_per_atom": 20.77, "magnetic_order": "ferromagnetic", "kind_of_order_is_decided_in_this_method": false, "net_moment_μB_per_formula_unit": 2.0, "formation_energy_with_spin_orbit_eV_per_atom": -1.584, "band_gap_with_spin_orbit_eV": 0.0, "states_at_fermi_level_with_spin_orbit_per_eV_per_atom": 0.04, "dimensions_of_bonding": 2, "is_polar": false, "nearest_neighbours_Å": {"Pa–H": 2.19, "Pa–Cl": 2.89}, "neighbours": {"Pa": "3 H at 2.19 Å and 6 Cl at 2.89 Å", "H": "3 Pa at 2.19 Å", "Cl": "3 Pa at 2.89 Å"}, "shortest_distances_of_other_pairs_Å": {"Pa–Pa": 3.8}, "lowest_mixture_of_other_formulas": [{"formula": "PaCl3", "space_group": "P6_3/m", "share_of_atoms": 0.667, "formation_energy_eV_per_atom": -2.192, "structure_is_by_analogy": true}, {"formula": "PaH3", "space_group": "Pm-3n", "share_of_atoms": 0.333, "formation_energy_eV_per_atom": -0.423, "structure_is_from": "the Materials Project"}], "energy_above_that_mixture_meV_per_atom": -1}, "structure": {"cell": {"a": 3.798, "c": 13.306}, "sites": [["Pa", "2b", 0, 0, 0.25], ["H", "2c", "1/3", "2/3", 0.25], ["Cl", "4f", "1/3", "2/3", 0.6088]], "relaxed_in": "r²SCAN+rVV10", "before_relaxation": {"source": "a calculated one from the Alexandria database", "space_group": "P6_3/mmc", "cell": {"a": 3.804, "c": 14.521}, "sites": [["Pa", "2b", 0, 0, 0.25], ["H", "2c", "1/3", "2/3", 0.25], ["Cl", "4f", "1/3", "2/3", 0.6201]]}}, "notes_on_the_results": {"notes": ["The states at the Fermi level are averaged over about 0.1 eV. Its bands overlap so little that this average may be what gives it most of them, so they and the Sommerfeld coefficient are only rough.", "Through its 3 H and 6 Cl, Pa shares faces with 6 Pa.", "The strongest bonds, judged by their lengths, form layers, and the shortest contact between those is Cl–Cl at 3.63 Å.", "The moments on protactinium are the spins alone, without the orbital moment, which opposes the spin and is usually as large or larger. The real moments on protactinium, and their order, may be quite different, and in many such metals they vanish.", "The magnetic order is undecided, since the lowest states are too close to rank with confidence.", "Any gap is under 0.05 eV, as the valence and conduction bands touch or nearly do. They are at most 0.01 eV apart. DFT can miss strong correlation in the 5f bands of protactinium, so the real states at the Fermi level may be quite different.", "With spin–orbit coupling any gap is at most 0.02 eV."]}, "run_times": {"relaxation_and_ground_state": ["The learned potential PET-MAD, first guess at the structure, which DFT may not use (8 atoms): 17 s on 4 vCPUs (AMD EPYC).", "r²SCAN+rVV10 single point, 7 runs (8 atoms): from 7 s (192 k-points, light settings) to 27 s (192 k-points, spin-polarised, light settings) on 4 vCPUs (Intel Xeon), summing to 2.2 min.", "r²SCAN+rVV10 single point, 10 runs (spin-polarised, light settings): from 5 s (16 atoms, 64 k-points) to 28 s (32 atoms, 48 k-points) on 16 vCPUs, summing to 2.2 min.", "r²SCAN+rVV10 relaxation, 6 runs (spin-polarised): from 9 s (8 atoms, 300 k-points, 8 steps) to 41 s (16 atoms, 200 k-points, 7 steps) on 16 vCPUs, summing to 1.9 min.", "r²SCAN+rVV10 single point with band energies, 5 runs (8 atoms, 676 k-points, spin-polarised): from 9 s (bands at 17 k-points) to 17 s (bands at 4 k-points) on 16 vCPUs, summing to 61 s.", "r²SCAN+rVV10 single point with density of states (8 atoms, 192 k-points, 1,536-point k-mesh for the density of states, spin-polarised): 18 s on 16 vCPUs (Intel Xeon).", "r²SCAN+rVV10+SOC single point with density of states (8 atoms, 192 k-points, 1,536-point k-mesh for the density of states): 2.2 min on 16 vCPUs (Intel Xeon).", "r²SCAN+rVV10+SOC single point with band energies (8 atoms, 192 k-points, bands at 10 k-points): 16 s on 16 vCPUs (Intel Xeon).", "Together these used 2.3 vCPU-hours."]}}